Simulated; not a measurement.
{"formula": "CdAl4Sb4S", "space_group": "R3m", "property": "phonon spectrum", "method": {"name": "harmonic phonons by finite displacements in r²SCAN+rVV10", "program": "The DFT code for the forces and phonopy 4.13 for the dynamical matrices, with our own scripts for the force constants, their interpolation and the sums", "known_error": "In our tests of r²SCAN on insulators without moments, the highest optical frequency at Γ, without any longitudinal shift, was typically 1.3% from the measured one (91 crystals) and the entropy at 298 K 1.2% (62), with nine in ten within about 6 and 4%, but one soft polar mode was 30% too low. Those tests had phonopy's usual interpolation, and not this one, which hasn't been tested against measurement. It's least sure for the softest sound waves, which it can make too stiff or too soft, and so for the displacements, above all in layers, chains or molecules."}, "notes": ["The force constants are from frozen waves at 4 distinct wavevectors, on a superlattice that is at least 8 Å across.", "The LO–TO splitting is from Born charges and ε∞ found by perturbation theory with r²SCAN.", "The optical frequencies at Γ are without the shift of the longitudinal modes.", "On a superlattice under 10 Å across the displacements may be off by 5% or more, since it has few of the long waves on which they rest.", "The sums over the modes are given whether or not the crystal survives to each temperature, and leave out anharmonicity and thermal expansion.", "An instability between the calculated wavevectors could be missed, as could a weak one to a uniform strain.", "The Debye temperature is that of a Debye spectrum with the same mean frequency, and can lie far from the usual one, which rests on the sound waves.", "Wavevectors q are in the reciprocal axes of the conventional cell.", "The values leave out spin–orbit coupling.", "The remaining notes are on the crystal's structure and ground state.", "Without spin–orbit coupling, a narrow gap in r²SCAN+rVV10 of a compound of Sb, Te, Hg or Tl can be too wide as well as too narrow.", "With spin–orbit coupling a gap in r²SCAN+rVV10 is usually too narrow, so it needn't be nearer the real one than the gap without."], "structure": {"cell": {"a": 4.325, "c": 52.529}, "sites": [["Cd", "3a", 0, 0, 0], ["Al", "3a", 0, 0, 0.1961], ["Al", "3a", 0, 0, 0.3936], ["Al", "3a", 0, 0, 0.5973], ["Al", "3a", 0, 0, 0.7948], ["Sb", "3a", 0, 0, 0.1452], ["Sb", "3a", 0, 0, 0.5465], ["Sb", "3a", 0, 0, 0.744], ["Sb", "3a", 0, 0, 0.9475], ["S", "3a", 0, 0, 0.3504]], "relaxed_in": "r²SCAN+rVV10", "starting_structure": "a calculated one, made by putting other elements into a structure from the Materials Project or the Crystallography Open Database and relaxing it with the learned potential PET-OMat"}, "values": {"has_imaginary_modes": false, "highest_frequency_cm-1": 456, "optical_frequencies_at_gamma_cm-1": [33, 33, 39, 39, 48, 48, 52, 52, 83, 96, 141, 171, 196, 196, 210, 314, 314, 316, 316, 320, 320, 322, 323, 323, 329, 331, 441], "highest_longitudinal_frequency_at_gamma_cm-1": 456, "frequencies_at_zone_boundary_cm-1": {"q = (0, 0, 3/2)": [20, 20, 23, 23, 42, 42, 45, 48, 48, 49, 51, 51, 115, 135, 174, 196, 196, 213, 314, 314, 316, 316, 320, 320, 323, 323, 327, 331, 335, 456], "q = (1/2, 0, 1/2)": [47, 48, 55, 62, 66, 67, 69, 79, 84, 88, 131, 143, 149, 152, 167, 206, 209, 233, 296, 299, 301, 304, 305, 308, 313, 326, 329, 338, 344, 412], "q = (0, 1/2, 1)": [48, 54, 55, 61, 67, 67, 69, 71, 84, 91, 132, 145, 148, 151, 167, 206, 209, 233, 296, 299, 301, 303, 305, 309, 313, 328, 329, 335, 345, 412]}, "dispersion_cm-1": {"(ζ, 0, 0)": {"ζ = 0": [0, 0, 0, 33, 33, 39, 39, 48, 48, 51, 52, 83, 96, 141, 171, 196, 202, 210, 314, 314, 316, 316, 320, 320, 322, 323, 329, 331, 343, 441], "ζ = 3/4*": [38, 44, 45, 52, 54, 60, 62, 63, 82, 92, 96, 109, 124, 138, 168, 200, 203, 223, 306, 307, 310, 311, 313, 315, 317, 320, 331, 337, 341, 420], "ζ = 3/2": [48, 54, 55, 61, 67, 67, 69, 71, 84, 91, 132, 145, 148, 151, 167, 206, 209, 233, 296, 299, 301, 303, 305, 309, 313, 328, 329, 335, 345, 412]}, "(ζ, ζ, 0)": {"ζ = 0": [0, 0, 0, 33, 33, 39, 39, 48, 48, 51, 52, 83, 96, 141, 171, 196, 202, 210, 314, 314, 316, 316, 320, 320, 322, 323, 329, 331, 343, 441], "ζ = 1/3*": [52, 64, 66, 69, 72, 85, 99, 101, 102, 106, 128, 144, 144, 145, 163, 205, 222, 225, 298, 299, 299, 309, 311, 312, 317, 322, 324, 325, 326, 409], "ζ = 1/2": [48, 54, 55, 61, 67, 67, 69, 71, 84, 91, 132, 145, 148, 151, 167, 206, 209, 233, 296, 299, 301, 303, 305, 309, 313, 328, 329, 335, 345, 412]}, "(0, 0, ζ)": {"ζ = 0": [0, 0, 0, 33, 33, 39, 39, 48, 48, 51, 51, 83, 96, 142, 173, 196, 196, 213, 314, 314, 316, 316, 320, 320, 323, 323, 327, 331, 335, 456], "ζ = 3/4*": [11, 11, 24, 29, 29, 41, 41, 48, 48, 51, 51, 69, 107, 139, 173, 196, 196, 213, 314, 314, 316, 316, 320, 320, 323, 323, 327, 331, 335, 456], "ζ = 3/2": [20, 20, 23, 23, 42, 42, 45, 48, 48, 49, 51, 51, 115, 135, 174, 196, 196, 213, 314, 314, 316, 316, 320, 320, 323, 323, 327, 331, 335, 456]}}, "density_of_states": {"bin_width_cm-1": 25, "percent_of_modes": [0, 6, 17, 11, 3, 9, 4, 1, 7, 2, 0, 3, 24, 10, 0, 0, 3, 0, 0]}, "mean_frequency_cm-1": 196, "mean_frequency_by_element_cm-1": {"Cd": 90, "Al": 288, "Sb": 121, "S": 230}, "debye_temperature_of_the_mean_frequency_K": 375, "widest_gap_cm-1": 64, "branch_groups": [{"branches": 14, "range_cm-1": [0, 152], "kinetic_energy_percent": {"Sb": 70, "Cd": 17, "Al": 11}}, {"branches": 1, "range_cm-1": [163, 174], "kinetic_energy_percent": {"Sb": 61, "Cd": 36}}, {"branches": 3, "range_cm-1": [196, 233], "kinetic_energy_percent": {"S": 74, "Al": 10}}, {"branches": 11, "range_cm-1": [296, 345], "kinetic_energy_percent": {"Al": 87, "Sb": 12}}, {"branches": 1, "range_cm-1": [409, 456], "kinetic_energy_percent": {"Al": 58, "S": 41}}], "zero_point_energy_meV_per_atom": 36.4, "vibrational_free_energy_meV_per_atom": {"50 K": 35, "100 K": 31, "200 K": 11, "298 K": -19, "600 K": -152, "1000 K": -387}, "vibrational_entropy_J_per_K_mol_atoms": {"50 K": 5.1, "100 K": 12.6, "200 K": 24.7, "298 K": 33.4, "600 K": 49.9, "1000 K": 62.5}, "isochoric_heat_capacity_J_per_K_mol_atoms": {"50 K": 7.9, "100 K": 14.1, "200 K": 20.5, "298 K": 22.7, "600 K": 24.3, "1000 K": 24.7}, "isochoric_specific_heat_at_298_K_J_per_g_K": 0.307, "mean_on_site_force_constant_N_per_m": {"Cd": 71, "Al": 144, "Sb": 151, "S": 114}, "rms_displacement_along_one_axis_at_298_K_Å": {"Cd": 0.131, "Al": 0.11, "Sb": 0.105, "S": 0.11}, "rms_displacement_along_one_axis_at_0_K_Å": {"Cd": 0.047, "Al": 0.054, "Sb": 0.04, "S": 0.054}, "rms_displacement_by_axis_at_298_K_Å": {"Cd": {"c": 0.117, "perpendicular to c": 0.138}, "Al": {"c": 0.109, "perpendicular to c": 0.111}, "Sb": {"c": 0.104, "perpendicular to c": 0.105}, "S": {"c": 0.102, "perpendicular to c": 0.114}}}, "ground_state": {"method": "r²SCAN+rVV10", "program": "dft", "energy_above_hull_meV_per_atom": 16, "magnetic_order": "none"}, "notes_on_the_results": {"notes": ["For the interpolation, each force constant, apart from the dipoles' part, which is summed by Ewald's method, is shared among its pair's periodic images, with weights that fall as the seventh power of their distance, and the shares are then adjusted to meet Born and Huang's conditions of rotational invariance and zero stress. That leaves the modes at the superlattice's own wavevectors as they were calculated.", "The zone's boundary is listed only where a wave doubles the cell. The softest mode there has 71% of its kinetic energy on Sb, 16% on Al and 10% on Cd, and moves the atoms mostly perpendicular to c.", "The dispersion's lines are in the reciprocal axes of the conventional cell, and run from Γ up to the wave that doubles the primitive cell. A point with * is interpolated, which is least sure for the lowest branches, and can make a real mode imaginary, or an imaginary one real. At ζ = 0 the longitudinal modes have their shift for that direction. On a superlattice under 10 Å across, a low mode with * can be off by half or more, as one was in our test of HfVGe."]}, "run_times": {"this_property": ["r²SCAN+rVV10 single point (10 atoms, 200 k-points): 26 s on 4 vCPUs (AMD EPYC).", "r²SCAN+rVV10 single point, 70 runs: from 14 s (10 atoms, 200 k-points) to 86 s (20 atoms, 100 k-points) on 16 vCPUs, summing to 33 min.", "r²SCAN DFPT permittivity and Born charges with their ground state (10 atoms, 100 k-points, 200-point k-mesh for the density and further k-points of its own for the field's response): 58 s on 16 vCPUs (AMD EPYC).", "phonopy, phonon spectrum and thermal properties from given force constants (10 atoms): 2 s on 4 vCPUs (AMD EPYC).", "phonopy, phonon spectrum and thermal properties from given force constants (10 atoms): 14 s on 1 vCPU (Intel Xeon).", "phonopy, phonon density of states from given force constants (10 atoms): 5 s on 1 vCPU (Intel Xeon).", "phonopy, phonon dispersion from given force constants (10 atoms): 1 s on 1 vCPU (Intel Xeon).", "Together these used 9.0 vCPU-hours."]}}